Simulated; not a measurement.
{"formula": "K2NaScO3", "space_group": "Cmme", "property": "band gap", "method": {"name": "HSE06, without phonons or spin–orbit coupling, but for the values that name the coupling", "program": "dft", "known_error": "In our tests on crystals other than halides to which it gave 4 to 6 eV, HSE06 missed 14 measured band gaps by 0.4 eV on average, nearly always too narrow, and 28 edges of absorption by as much, either way."}, "notes": ["Coordinates of k are in the reciprocal axes of the conventional cell."], "values": {"band_gap_eV": 4.25, "gap_type": "indirect", "valence_top_at": "zone-boundary point k = (0, 1, 0.5)", "conduction_bottom_at": "Γ", "least_direct_gap_eV": 4.34, "least_direct_gap_at": "Γ", "band_gap_with_spin_orbit_eV": 4.25}, "structure": {"cell": {"a": 6.497, "b": 11.179, "c": 6.861}, "sites": [["K", "4a", 0.25, 0, 0], ["K", "4g", 0, 0.25, 0.3428], ["Na", "4b", 0.25, 0, 0.5], ["Sc", "4g", 0, 0.25, 0.8301], ["O", "4e", 0.25, 0.25, 0], ["O", "8m", 0, 0.1026, 0.6796]], "relaxed_in": "r²SCAN", "starting_structure": "a calculated one, made by putting other elements into a structure from the Materials Project or the Crystallography Open Database and relaxing it with the learned potential PET-OMat"}, "ground_state": {"method": "r²SCAN", "program": "dft", "energy_above_hull_meV_per_atom": 25, "band_gap_eV": 3.4, "magnetic_order": "none"}, "notes_on_the_results": {"notes": ["Spin–orbit coupling doesn't change the gap in r²SCAN on this structure, and so is taken not to change HSE06's."]}, "run_times": {"this_property": ["HSE06 single point with band energies (14 atoms, 3×3×3 k-mesh, bands at 6 k-points): 13 s on 16 vCPUs (AMD EPYC).", "r²SCAN+SOC single point with band energies (14 atoms, 36 k-points, with a search for the band edges over many further k-points): 15 s on 16 vCPUs (Intel Xeon).", "Together these used 7.5 vCPU-minutes.", "Of these, the runs added for a study of the band edges with spin–orbit coupling (methods run: r²SCAN+SOC) used 4.0 vCPU-minutes.", "A calculation may also rest on runs that weren't added for it."]}}